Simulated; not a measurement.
{"formula": "VCrRuSi", "space_group": "F-43m", "property": "magnetic moments under pressure", "method": {"name": "r²SCAN, from cells of slightly less and more volume with the shape and atoms relaxed, at 0 K", "program": "dft", "known_error": "In our tests of r²SCAN on three strongly magnetic metals, the net moment's fall with pressure was within 12% of the measured one in two of them, but three times too small in YFe₂, and in 29 crystals whose d ln m/d ln V was 1 or more, another meta-GGA found no magnetic order in half, and typically differed by a factor of two in the rest."}, "notes": ["The remaining notes are on the crystal's structure and ground state.", "r²SCAN puts the magnetic metals Cr, Fe and Co too low in energy beside many of their compounds, so one that has been made can seem unstable, most of all where that element is among its competing phases.", "r²SCAN can give a metal moments that are too large, or that the real one lacks, and can choose the wrong order."], "values": {"log_moment_slope_with_log_volume": 2.87, "hydrostatic_bulk_modulus_GPa": 231}, "structure": {"cell": {"a": 5.845}, "sites": [["V", "4a", 0, 0, 0], ["Cr", "4c", 0.25, 0.25, 0.25], ["Ru", "4d", 0.75, 0.75, 0.75], ["Si", "4b", 0.5, 0.5, 0.5]], "relaxed_in": "r²SCAN", "starting_structure": "a calculated one from the Open Quantum Materials Database"}, "ground_state": {"method": "r²SCAN", "program": "dft", "energy_above_hull_meV_per_atom": 34, "magnetic_order": "ferrimagnetic"}, "notes_on_the_results": {"notes": ["With 2% less and more volume (steps of 0.02 in ln V), and the shape and atoms relaxed, in the same magnetic order, the pressure changes by +4.87 and −4.38 GPa, which is a bulk modulus of 231 GPa.", "The integral of the spin density's size, which is 0.72 μB per atom, changes by −5.50% when squeezed and by +5.99% when stretched, so d ln m/d ln V is 2.87. The net moment doesn't change."]}, "run_times": {"this_property": ["r²SCAN relaxation in a fixed cell, 3 runs (4 atoms, 16×16×16 k-mesh, spin-polarised, 1 step): 5 to 7 s each on 16 vCPUs (AMD EPYC), summing to 19 s."]}}